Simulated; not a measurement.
{"formula": "SrSe", "space_group": "Fm-3m", "property": "relaxed structure and ground state", "method": {"name": "vdW-DF2", "program": "VASP 6.6.1", "in_general": "The crystal is relaxed with density functional theory in VASP, a plane-wave PAW code, using vdW-DF2, a nonlocal van der Waals functional, with spin. DFT starts from a learned potential's guess (PET-MAD or PET-OMat) where that lies near the starting structure, and from the starting structure too where the guess goes far. A few collinear magnetic orders are tried wherever a moment survives, and the relaxation keeps the starting symmetry unless such an order lowers it. All this is at 0 K, for perfectly ordered crystals, without zero-point energy, spin–orbit coupling or a Hubbard U. VASP gives the energies, forces and stresses, and our own optimiser moves the atoms and the cell, with the stress corrected for the finite cutoff."}, "structure": {"cell": {"a": 6.408}, "sites": [["Sr", "4a", 0, 0, 0], ["Se", "4b", 0.5, 0.5, 0.5]], "relaxed_in": "vdW-DF2", "starting_structure": "a measured one from the Crystallography Open Database", "before_relaxation": {"space_group": "Fm-3m", "cell": {"a": 6.23}, "sites": [["Sr", "4a", 0, 0, 0], ["Se", "4b", 0.5, 0.5, 0.5]]}}, "values": {"volume_Å3_per_atom": 32.88, "density_g_per_cm3": 4.21, "formation_energy_eV_per_atom": -2.218, "band_gap_eV": 2.38, "least_direct_gap_eV": 2.66, "magnetic_order": "none"}, "measured": ["Measured at an unlisted temperature: a = 6.230 Å (Wyckoff, Crystal Structures, volume 1, 1963; COD 9008729). The relaxed volume is 8.8% larger."], "notes_on_the_results": {"notes": ["Relaxed SrSe: space group Fm-3m, 2 atoms in the primitive cell, 32.88 Å³ per atom, 4.21 g/cm³", "Neighbours: Sr has 6 Se at 3.20 Å [SrSe₆ octahedron]. Se has 6 Sr at 3.20 Å.", "Formation energy: −2.218 eV per atom, from fcc Sr (space group Fm-3m) and trigonal Se (space group P3_121).", "Magnetism: no moments survive from a start with parallel spins.", "Band gap (vdW-DF2): 2.38 eV, indirect, from Γ to X. The least direct gap is 2.66 eV, at Γ."]}, "run_times": {"this_calculation": ["VASP, vdW-DF2 single point, 2 runs (2 atoms): 13 s (7×7×7 k-mesh) and 18 s (4×4×4 k-mesh, spin-polarised, light settings) on 16 vCPUs.", "The learned potential PET-OMat, finite-difference Hessian to precondition DFT's relaxation (2 atoms): 12 s on 4 vCPUs (AMD EPYC).", "VASP, vdW-DF2 relaxation (2 atoms, 4×4×4 k-mesh, 3 steps): 31 s on 16 vCPUs (AMD EPYC).", "VASP, vdW-DF2 single point with band energies (2 atoms, 5×5×5 k-mesh, bands at 65 k-points): 21 s on 16 vCPUs (AMD EPYC).", "Together these used 23 vCPU-minutes."]}}